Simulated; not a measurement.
{"formula": "CeCdAsN", "space_group": "P4/nmm", "property": "spin–orbit splittings at the band edges", "method": {"name": "r²SCAN with spin–orbit coupling", "program": "dft", "known_error": "In our tests on 11 semiconductors with no atom heavier than tellurium, r²SCAN's split-off energies were typically 5% under the measured ones (in Carrier and Wei, arXiv:cond-mat/0403409), while its gaps are usually too narrow, and its spin splittings have had only one test against measurement (Sakano et al., arXiv:1205.3005)."}, "notes": ["The bands, and so the gap, were made self-consistent with spin–orbit coupling, with no atom moved.", "The crystal has an inversion, which with time reversal keeps every level twofold, so no band's spins are split.", "Coordinates of k are in the reciprocal axes of the conventional cell."], "caution": "Some of these results are doubtful; see the notes after them.", "structure": {"origin_choice": 2, "cell": {"a": 4.122, "c": 9.219}, "sites": [["Ce", "2c", 0.25, 0.25, 0.3853], ["Cd", "2a", 0.75, 0.25, 0], ["As", "2c", 0.25, 0.25, 0.8017], ["N", "2b", 0.75, 0.25, 0.5]], "relaxed_in": "r²SCAN", "starting_structure": "a calculated one, made by putting other elements into a structure from the Materials Project or the Crystallography Open Database and relaxing it with the learned potential PET-OMat"}, "values": {"r²SCAN_gap_without_the_coupling_eV": 0.3, "r²SCAN_gap_with_the_coupling_eV": 0.18, "valence_top_at": "Γ", "conduction_bottom_at": "near k = (0.42, 0, 0.5)", "valence_spin_splitting_meV": 0, "valence_spin_splitting_coefficient_α_eV_Å": 0, "conduction_spin_splitting_meV": 0, "conduction_spin_splitting_coefficient_α_eV_Å": 0}, "ground_state": {"method": "r²SCAN", "program": "dft", "energy_above_hull_meV_per_atom": 0, "magnetic_order": "none"}, "notes_on_the_results": {"notes": ["In so narrow a gap the coupling may have inverted the bands, which this calculation doesn't check.", "Without the coupling, neither edge is a threefold level that lies clear of the other bands, so no split-off energy is given.", "The remaining notes are on the crystal's structure and ground state.", "In r²SCAN, a gap as narrow as this crystal's is often half the real one, or less."]}, "run_times": {"this_property": ["r²SCAN+SOC single point with band energies (8 atoms, 100 k-points, with a search for the band edges over many further k-points): 9 s on 16 vCPUs (AMD EPYC)."]}}